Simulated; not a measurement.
{"formula": "NbPd3", "space_group": "P6_3/mmc", "property": "orbital make-up of the electronic states", "method": {"name": "r²SCAN, with Löwdin's projections of the states", "program": "our DFT code", "known_error": "In our tests on 61 crystals, our DFT code and VASP agreed within 0.05 eV on a centre and 1 point on a share nine times in ten, but another choice of orbitals often changes a share by 10 to 60% of itself, and typically moves a centre by 0.1 eV, or by 0.3 for an early metal's d and 0.7 for a metal's p."}, "notes": ["Our DFT code projects the states on free atoms' orbitals, made orthogonal by Löwdin's method, and our own script averages over energy, so counts and shares are approximate.", "A shell's centre is the mean energy of the middle 80% of its filled states, over all its element's atoms, and its marks are the means around their 10% and 90% points. Its count includes its share of the bonds, so a formally empty shell has one too.", "Energies are from the Fermi level, and states are counted down to −12 eV, or −17 for Nb 4d. A shell may have gaps between its marks, so its centre is a mean and needn't be a level. Weight in a distant band can pull a mark far out, and the centre too.", "Densities of states are of both spins, and are converged to about 5%, except beside narrow peaks and in dips. Those at the Fermi level are averaged over about 0.1 eV, so beside a steep edge they take in its tail.", "The rest of the states lies in shells that aren't named, such as most elements' outer s, or in no orbital, as between the atoms. Most metals' empty p shells aren't projected on, so their neighbours' counts and shares take in part of that weight."], "values": {"filled_shells": {"Nb 4d": {"electrons_per_atom": 4.0, "centre_eV": -3.08, "lower_mark_eV": -5.6, "upper_mark_eV": -0.4}, "Pd 4d": {"electrons_per_atom": 9.2, "centre_eV": -3.6, "lower_mark_eV": -5.5, "upper_mark_eV": -1.6}}, "states_at_the_fermi_level_per_eV_per_atom": 0.56, "mean_states_per_eV_per_atom_in_ranges_from_the_fermi_level": {"−1.5 to 0 eV": 0.69, "−0.3 to 0 eV": 0.68, "0 to 0.3 eV": 0.37, "0 to 1.5 eV": 0.9}, "shares_at_the_fermi_level_percent": {"Nb 4d": 58, "Pd 4d": 26, "the rest": 16}, "states_at_the_fermi_level_per_eV_per_atom_of_its_element": {"Nb 4d": 1.29, "Pd 4d": 0.2}}, "structure": {"cell": {"a": 5.511, "c": 4.653}, "sites": [["Nb", "2c", "1/3", "2/3", 0.25], ["Pd", "6h", 0.832, 0.664, 0.25]], "relaxed_in": "r²SCAN", "starting_structure": "a calculated one from the Alexandria database"}, "ground_state": {"method": "r²SCAN", "program": "our DFT code", "energy_above_hull_meV_per_atom": 30, "magnetic_order": "none"}, "notes_on_the_results": {"notes": ["Within 1.5 eV of the Fermi level the density of states, per eV and atom and averaged over about 0.1 eV, is highest (1.56) at +0.90 eV. Within 1.5 eV of the Fermi level it is lowest (0.12) at −0.60 eV.", "The remaining notes are on the crystal's structure and ground state.", "The crystal lies 30 meV per atom above another structure of this formula, one from the Materials Project in space group Pmmn."]}, "run_times": {"this_property": ["Our DFT code, r²SCAN single point with density of states (8 atoms, 8×8×8 k-mesh, 14×14×14 k-mesh for the density of states): 77 s on 4 vCPUs (Intel Xeon)."]}}